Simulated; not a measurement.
{"formula": "LiUN2", "space_group": "I4_1/amd", "property": "refractive index and optical absorption", "method": {"name": "r²SCAN by independent particles, moved to HSE06's gap, without excitons, local fields, phonons or spin–orbit coupling", "program": "dft", "known_error": "In our test on PbTe, whose gap spin–orbit coupling nearly closes, this method falsely made it a solar cell of 28% efficiency."}, "notes": ["Spin–orbit coupling, which is left out, splits a partly filled f shell, and may change the gap and this spectrum markedly.", "The onsets share the error of HSE06's gap. We have no test on such magnets, and in our tests on four magnetic dioxides of actinides HSE06 missed the measured gap by 0.3 eV on average.", "Coordinates of k are in the reciprocal axes of the conventional cell.", "The remaining notes are on the crystal's structure and ground state.", "A partly filled 5f shell has several states in r²SCAN, and a calculation can end in one that is up to 0.1 eV per atom above the lowest, with another gap and another ranking of the magnetic orders. In our tests against measurement, r²SCAN bound U₂N₃ too strongly, by 0.12 to 0.15 eV per atom, though it had UN's formation energy right.", "The ground state's moments on uranium are the spins alone, without the orbital moments that spin–orbit coupling brings. The real moments on uranium, and their order, may be quite different, or they may vanish.", "r²SCAN puts the filled 5f levels of uranium too high and the empty ones too low, so the real gap may be much wider than r²SCAN's.", "With spin–orbit coupling a gap in r²SCAN is usually too narrow, so it needn't be nearer the real one than the gap without.", "r²SCAN can choose the wrong magnetic order, or give one to a crystal that really has none."], "caution": "Some of these results are doubtful; see the notes after them.", "structure": {"origin_choice": 2, "cell": {"a": 4.39, "c": 11.083}, "sites": [["Li", "4a", 0, 0.75, 0.125], ["U", "4b", 0, 0.25, 0.375], ["N", "8e", 0, 0.25, 0.167]], "relaxed_in": "r²SCAN", "starting_structure": "a measured one from the Crystallography Open Database"}, "values": {"refractive_index_at_long_wavelengths": 2.66, "electronic_permittivity": 7.08, "refractive_index_at_589_nm": 2.91, "refractive_index_at_589_nm_by_polarisation": {"across c": 2.94, "along c": 2.85}, "birefringence_at_long_wavelengths": 0.004, "birefringence_at_589_nm": 0.092, "abbe_number": null, "onset_of_direct_absorption_at_1_per_μm_eV": 2.57, "onset_above_band_gap_eV": 0.36, "onset_of_direct_absorption_at_10_per_μm_eV": 2.57, "direct_absorption_at_589_nm_per_μm": 0, "efficiency_of_an_ideal_solar_cell_0.5_μm_thick_by_direct_absorption_percent": 9.4}, "ground_state": {"method": "r²SCAN", "program": "dft", "energy_above_hull_meV_per_atom": 0, "magnetic_order": "antiferromagnetic"}, "notes_on_the_results": {"notes": ["Spin–orbit coupling takes much of r²SCAN's gap, so this spectrum, which lacks it, may be far from the real one.", "Every transition is moved up by 1.65 eV, which makes the least direct gap 2.57 eV, as in HSE06. The band gap in HSE06 is 2.20 eV, and without phonons nothing is absorbed between the two.", "The transition across r²SCAN's least direct gap, at the zone-boundary point k = (0.5, 0.5, 0.5), is weak: its Kane energy 2|p|²/m is 0.26 eV, as a mean over polarisations (0.39 across c and 0.00 along c). The first transition at that point whose mean Kane energy is 1 eV or more lies 2.42 eV higher. But absorption is strong just above that gap, so the transition across the least direct gap doesn't describe the edge.", "The polarisations' onsets lie close together: their spread, from where one reaches 1 per μm to where all do, is 0.02 eV.", "Up to 10 eV, the mean ε₂, smoothed, has peaks of 4.3 at 2.7 eV, 8.9 at 5.8 eV and 8.0 at 6.8 eV.", "The mean index rises by 0.8828 from 656 to 486 nm, for an Abbe number of 2.2, which doesn't count, since the crystal absorbs at or near those wavelengths.", "Sunlight (AM1.5G) offers 10.6 mA/cm² above the band gap of 2.20 eV, of which a film 500 nm thick on a mirror, with no reflection at its front, absorbs 5.4 by direct transitions. With only the radiative loss of a perfect absorber with that gap, a film's efficiency would be 9.4%. With so indirect a gap a real film also absorbs with a phonon's help, as silicon does, and could be far more efficient. That is as uncertain as the absorption near the edge.", "The shift exceeds the gap that it corrects, so the strength of the absorption near the edge is uncertain. Where that absorption is strong, the index is uncertain too, even at long wavelengths. In a magnet one shift for all transitions is crude, and those within an ion's own shell, which colour many such crystals, are missing. With uranium, spin–orbit coupling could lower the edge by anything from almost nothing to about 1.2 eV, depending on which states form it. If p, d or f levels of uranium form a band edge, spin–orbit coupling mixes them, which can brighten a weak or forbidden transition, though not one that parity forbids. r²SCAN misplaces the f levels of uranium, so the transitions from or to them are unreliable."]}, "run_times": {"this_property": ["HSE06 single point with band energies, 2 runs (8 atoms, 75 k-points, bands at 6 k-points, spin-polarised): 74 to 87 s each on 16 vCPUs (AMD EPYC).", "PBEsol+U single point, 2 runs (8 atoms, 32 k-points, spin-polarised): 7 to 8 s each on 4 vCPUs (AMD EPYC).", "PBEsol+U search for the lowest filling of the orbitals (8 atoms, 32 k-points, spin-polarised, light settings): 16 s on 4 vCPUs (AMD EPYC).", "r²SCAN single point with independent-particle optics, 2 runs (8 atoms, 400 k-points, spin-polarised): 50 s (1 k-point for the optics, 35 empty bands) and 3.9 min (48 empty bands) on 4 vCPUs (AMD EPYC).", "Together these used 64 vCPU-minutes."]}}